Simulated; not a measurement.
{"formula": "C2O3F6", "space_group": "P-1", "property": "band gap", "method": {"name": "HSE06, without phonons or spin–orbit coupling, but for the values that name the coupling", "program": "dft", "known_error": "In our tests on crystals of molecules or rare-gas atoms, HSE06's gap was 2 to 4.6 eV narrower than our G₀W₀'s and 3.8 narrower than one measured band gap, though 0.3 above one edge of absorption."}, "notes": ["HSE06's band edges were sought on its k-mesh, at points where the ground state's bands lie at or near their edges, and where its own levels pointed to a narrower gap. So a place that symmetry doesn't fix is usually taken from those bands, and is only rough.", "Coordinates of k are in the reciprocal axes of the conventional cell."], "values": {"band_gap_eV": 7.4, "gap_type": "indirect", "valence_top_at": "zone-boundary point k = (0.5, 0.5, 0)", "conduction_bottom_at": "zone-boundary point k = (0.5, 0.5, 0.5)", "least_direct_gap_eV": 7.44, "least_direct_gap_at": "near k = (0.45, 0.51, −0.23)", "band_gap_with_spin_orbit_eV": 7.4}, "structure": {"cell": {"a": 4.661, "b": 7.259, "c": 7.699, "alpha": 79.25, "beta": 85.58, "gamma": 83.98}, "sites": [["C", "2i", 0.0584, 0.2631, 0.3589], ["C", "2i", 0.3585, 0.2305, 0.8415], ["O", "2i", 0.0517, 0.4172, 0.2211], ["O", "2i", 0.2413, 0.5434, 0.8273], ["O", "2i", 0.375, 0.4041, 0.7306], ["F", "2i", 0.0405, 0.885, 0.6871], ["F", "2i", 0.0872, 0.1928, 0.8867], ["F", "2i", 0.095, 0.6986, 0.4973], ["F", "2i", 0.3343, 0.2251, 0.3927], ["F", "2i", 0.4887, 0.1072, 0.7482], ["F", "2i", 0.494, 0.2205, 0.9892]], "relaxed_in": "r²SCAN+rVV10", "starting_structure": "a measured one from the Crystallography Open Database"}, "ground_state": {"method": "r²SCAN+rVV10", "program": "dft", "energy_above_hull_meV_per_atom": 185, "band_gap_eV": 5.48, "magnetic_order": "none"}, "notes_on_the_results": {"notes": ["Spin–orbit coupling doesn't change the gap in r²SCAN on this structure, and so is taken not to change HSE06's.", "The remaining notes are on the crystal's structure and ground state.", "Its volume ends 9% smaller than in the measured structure from which it began. The calculation leaves out thermal and zero-point expansion."]}, "run_times": {"this_property": ["HSE06 single point with band energies (22 atoms, 24 k-points, bands at 5 k-points): 21 s on 16 vCPUs (Intel Xeon).", "r²SCAN single point (22 atoms, 45 k-points): 11 s on 4 vCPUs (Intel Xeon).", "r²SCAN single point (22 atoms, 160 k-points): 14 s on 16 vCPUs (Intel Xeon).", "r²SCAN single point with band energies, 3 runs (22 atoms, 45 k-points): from 3 s (bands at 15 k-points) to 6 s (bands at 171 k-points) on 16 vCPUs (AMD EPYC), summing to 13 s.", "r²SCAN+SOC single point with band energies (22 atoms, 45 k-points, with a search for the band edges over many further k-points): 14 s on 16 vCPUs (Intel Xeon).", "Together these used 17 vCPU-minutes.", "Of these, the runs added for a study of the band edges with spin–orbit coupling (methods run: r²SCAN, r²SCAN+SOC) used 12 vCPU-minutes.", "A calculation may also rest on runs that weren't added for it."]}}